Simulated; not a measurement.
{"formula": "LiSiB6", "space_group": "Cmce", "property": "infrared spectrum", "method": {"name": "r²SCAN, from the harmonic vibrations at Γ and the Born charges", "program": "dft", "known_error": "In our tests of r²SCAN on 200 measured infrared and Raman lines of 41 crystals, half of the frequencies were within 1.6% and nine in ten within 7%, soft ones worst, but no intensity was compared with a measurement."}, "notes": ["By symmetry, the optical modes are 14Ag + 10B1g + 10B2g + 14B3g, seen in Raman spectra alone; 13B1u + 13B2u + 9B3u, seen in infrared spectra alone; and 10Au, seen in neither.", "Only a few kinds of bond are examined in naming a mode's motion, so it may also stretch others.", "The lines are at their harmonic, transverse frequencies. Stability away from Γ wasn't calculated. Intensities are areas, averaged over directions and for a mole of the formula as it's written. A relative one has the largest as 100, and is null where symmetry forbids the line. Brackets give the direction of the field that is absorbed. Only the main shares of the kinetic energy are given.", "The remaining notes are on the crystal's structure and ground state.", "The gap in r²SCAN is typically 20 to 30% too narrow, by our tests."], "structure": {"cell": {"a": 6.102, "b": 10.983, "c": 8.411}, "sites": [["Li", "8f", 0, 0.1738, 0.1603], ["Si", "8f", 0, 0.1658, 0.8798], ["B", "8f", 0, 0.1007, 0.6506], ["B", "8f", 0, 0.152, 0.4439], ["B", "16g", 0.1591, 0.0393, 0.3344], ["B", "16g", 0.2344, 0.0793, 0.5315]], "relaxed_in": "r²SCAN", "starting_structure": "a calculated one from the Materials Project"}, "values": {"infrared_active_lines": 35, "strongest_line_cm-1": 429, "its_intensity_km_per_mol": 246, "total_intensity_km_per_mol": 1307, "highest_polar_longitudinal_frequency_cm-1": 955, "lines": [{"frequency_cm-1": 145, "symmetry": "B1g", "relative_intensity": null, "raman_active": true, "kinetic_energy": "Li 97%"}, {"frequency_cm-1": 149, "symmetry": "B3u (∥ a)", "relative_intensity": 71, "raman_active": false, "kinetic_energy": "Li 92%"}, {"frequency_cm-1": 184, "symmetry": "B2g", "relative_intensity": null, "raman_active": true, "kinetic_energy": "Li 93%"}, {"frequency_cm-1": 201, "symmetry": "Au", "relative_intensity": null, "raman_active": false, "kinetic_energy": "Li 99%"}, {"frequency_cm-1": 243, "symmetry": "B1u (∥ c)", "relative_intensity": 0, "raman_active": false, "kinetic_energy": "Si 37%, B 34%, Li 29%"}, {"frequency_cm-1": 245, "symmetry": "Ag", "relative_intensity": null, "raman_active": true, "kinetic_energy": "Li 48%, Si 35%, B 17%"}, {"frequency_cm-1": 253, "symmetry": "Au", "relative_intensity": null, "raman_active": false, "kinetic_energy": "Si 52%, B 48%"}, {"frequency_cm-1": 286, "symmetry": "B3g", "relative_intensity": null, "raman_active": true, "kinetic_energy": "Li 71%, Si 19%"}, {"frequency_cm-1": 289, "symmetry": "B2g", "relative_intensity": null, "raman_active": true, "kinetic_energy": "B 81%, Si 16%"}, {"frequency_cm-1": 305, "symmetry": "B1g", "relative_intensity": null, "raman_active": true, "kinetic_energy": "B 63%, Si 35%"}, {"frequency_cm-1": 321, "symmetry": "B2u (∥ b)", "relative_intensity": 64, "raman_active": false, "kinetic_energy": "Li 78%"}, {"frequency_cm-1": 321, "symmetry": "B1u (∥ c)", "relative_intensity": 2, "raman_active": false, "kinetic_energy": "Li 61%, B 30%"}, {"frequency_cm-1": 332, "symmetry": "B1g", "relative_intensity": null, "raman_active": true, "kinetic_energy": "B 78%, Si 21%"}, {"frequency_cm-1": 333, "symmetry": "Ag", "relative_intensity": null, "raman_active": true, "kinetic_energy": "Si 59%, Li 29%"}, {"frequency_cm-1": 346, "symmetry": "B3g", "relative_intensity": null, "raman_active": true, "kinetic_energy": "Si 72%, Li 16%"}, {"frequency_cm-1": 348, "symmetry": "B2g", "relative_intensity": null, "raman_active": true, "kinetic_energy": "Si 70%, B 28%"}, {"frequency_cm-1": 373, "symmetry": "Ag", "relative_intensity": null, "raman_active": true, "kinetic_energy": "Li 47%, B 36%, Si 18%"}, {"frequency_cm-1": 380, "symmetry": "B1g", "relative_intensity": null, "raman_active": true, "kinetic_energy": "B 71%, Si 29%"}, {"frequency_cm-1": 381, "symmetry": "B3g", "relative_intensity": null, "raman_active": true, "kinetic_energy": "Si 55%, Li 32%"}, {"frequency_cm-1": 385, "symmetry": "B2u (∥ b)", "relative_intensity": 19, "raman_active": false, "kinetic_energy": "Si 66%, Li 25%"}, {"frequency_cm-1": 407, "symmetry": "Ag", "relative_intensity": null, "raman_active": true, "kinetic_energy": "B 57%, Si 36%"}, {"frequency_cm-1": 429, "symmetry": "B1u (∥ c)", "relative_intensity": 100, "raman_active": false, "kinetic_energy": "B 43%, Li 39%, Si 18%"}, {"frequency_cm-1": 436, "symmetry": "B2u (∥ b)", "relative_intensity": 31, "raman_active": false, "kinetic_energy": "B 52%, Li 32%, Si 16%"}, {"frequency_cm-1": 437, "symmetry": "B3g", "relative_intensity": null, "raman_active": true, "kinetic_energy": "B 92%"}, {"frequency_cm-1": 460, "symmetry": "B1u (∥ c)", "relative_intensity": 19, "raman_active": false, "kinetic_energy": "B 49%, Li 25%, Si 25%"}, {"frequency_cm-1": 461, "symmetry": "B3u (∥ a)", "relative_intensity": 25, "raman_active": false, "kinetic_energy": "B 50%, Si 49%"}, {"frequency_cm-1": 476, "symmetry": "B2g", "relative_intensity": null, "raman_active": true, "kinetic_energy": "B 100%"}, {"frequency_cm-1": 487, "symmetry": "B1u (∥ c)", "relative_intensity": 2, "raman_active": false, "kinetic_energy": "B 70%, Si 27%"}, {"frequency_cm-1": 488, "symmetry": "Au", "relative_intensity": null, "raman_active": false, "kinetic_energy": "B 71%, Si 29%"}, {"frequency_cm-1": 505, "symmetry": "B2u (∥ b)", "relative_intensity": 11, "raman_active": false, "kinetic_energy": "B 62%, Si 36%"}, {"frequency_cm-1": 515, "symmetry": "Ag", "relative_intensity": null, "raman_active": true, "kinetic_energy": "Li 58%, B 24%, Si 19%"}, {"frequency_cm-1": 519, "symmetry": "B3g", "relative_intensity": null, "raman_active": true, "kinetic_energy": "Li 64%, B 18%, Si 18%"}, {"frequency_cm-1": 523, "symmetry": "B2u (∥ b)", "relative_intensity": 20, "raman_active": false, "kinetic_energy": "B 67%, Li 24%"}, {"frequency_cm-1": 537, "symmetry": "Au", "relative_intensity": null, "raman_active": false, "kinetic_energy": "B 98%"}, {"frequency_cm-1": 543, "symmetry": "B3g", "relative_intensity": null, "raman_active": true, "kinetic_energy": "B 86%"}, {"frequency_cm-1": 556, "symmetry": "B3u (∥ a)", "relative_intensity": 10, "raman_active": false, "kinetic_energy": "B 90%"}, {"frequency_cm-1": 556, "symmetry": "B2u (∥ b)", "relative_intensity": 9, "raman_active": false, "kinetic_energy": "B 68%, Li 25%"}, {"frequency_cm-1": 558, "symmetry": "B1u (∥ c)", "relative_intensity": 23, "raman_active": false, "kinetic_energy": "B 42%, Li 29%, Si 29%"}, {"frequency_cm-1": 585, "symmetry": "Au", "relative_intensity": null, "raman_active": false, "kinetic_energy": "B 93%"}, {"frequency_cm-1": 586, "symmetry": "B1g", "relative_intensity": null, "raman_active": true, "kinetic_energy": "B 100%"}, {"frequency_cm-1": 598, "symmetry": "B2u (∥ b)", "relative_intensity": 11, "raman_active": false, "kinetic_energy": "B 83%"}, {"frequency_cm-1": 603, "symmetry": "B1u (∥ c)", "relative_intensity": 6, "raman_active": false, "kinetic_energy": "B 82%"}, {"frequency_cm-1": 605, "symmetry": "B3u (∥ a)", "relative_intensity": 0, "raman_active": false, "kinetic_energy": "B 100%"}, {"frequency_cm-1": 612, "symmetry": "B3u (∥ a)", "relative_intensity": 0, "raman_active": false, "kinetic_energy": "B 100%"}, {"frequency_cm-1": 628, "symmetry": "Au", "relative_intensity": null, "raman_active": false, "kinetic_energy": "B 94%"}, {"frequency_cm-1": 630, "symmetry": "Ag", "relative_intensity": null, "raman_active": true, "kinetic_energy": "B 91%"}, {"frequency_cm-1": 635, "symmetry": "B3g", "relative_intensity": null, "raman_active": true, "kinetic_energy": "B 98%"}, {"frequency_cm-1": 663, "symmetry": "Ag", "relative_intensity": null, "raman_active": true, "kinetic_energy": "B 89%", "motion": "stretches B–B"}, {"frequency_cm-1": 671, "symmetry": "B2g", "relative_intensity": null, "raman_active": true, "kinetic_energy": "B 95%"}, {"frequency_cm-1": 687, "symmetry": "B3g", "relative_intensity": null, "raman_active": true, "kinetic_energy": "B 91%", "motion": "stretches B–B"}, {"frequency_cm-1": 693, "symmetry": "Ag", "relative_intensity": null, "raman_active": true, "kinetic_energy": "B 97%", "motion": "stretches B–B"}, {"frequency_cm-1": 701, "symmetry": "B1g", "relative_intensity": null, "raman_active": true, "kinetic_energy": "B 95%"}, {"frequency_cm-1": 706, "symmetry": "B3g", "relative_intensity": null, "raman_active": true, "kinetic_energy": "B 95%"}, {"frequency_cm-1": 713, "symmetry": "B1u (∥ c)", "relative_intensity": 9, "raman_active": false, "kinetic_energy": "B 97%", "motion": "stretches B–B"}, {"frequency_cm-1": 715, "symmetry": "B2g", "relative_intensity": null, "raman_active": true, "kinetic_energy": "B 99%", "motion": "stretches B–B"}, {"frequency_cm-1": 718, "symmetry": "Ag", "relative_intensity": null, "raman_active": true, "kinetic_energy": "B 95%", "motion": "stretches B–B"}, {"frequency_cm-1": 724, "symmetry": "B1g", "relative_intensity": null, "raman_active": true, "kinetic_energy": "B 94%"}, {"frequency_cm-1": 725, "symmetry": "B2u (∥ b)", "relative_intensity": 4, "raman_active": false, "kinetic_energy": "B 99%", "motion": "stretches B–B"}, {"frequency_cm-1": 736, "symmetry": "Ag", "relative_intensity": null, "raman_active": true, "kinetic_energy": "B 95%"}, {"frequency_cm-1": 744, "symmetry": "B3g", "relative_intensity": null, "raman_active": true, "kinetic_energy": "B 97%", "motion": "stretches B–B"}, {"frequency_cm-1": 747, "symmetry": "B1u (∥ c)", "relative_intensity": 8, "raman_active": false, "kinetic_energy": "B 99%", "motion": "stretches B–B"}, {"frequency_cm-1": 749, "symmetry": "B2g", "relative_intensity": null, "raman_active": true, "kinetic_energy": "B 100%", "motion": "stretches B–B"}, {"frequency_cm-1": 750, "symmetry": "B3u (∥ a)", "relative_intensity": 10, "raman_active": false, "kinetic_energy": "B 96%", "motion": "stretches B–B"}, {"frequency_cm-1": 762, "symmetry": "B2u (∥ b)", "relative_intensity": 0, "raman_active": false, "kinetic_energy": "B 98%", "motion": "stretches B–B"}, {"frequency_cm-1": 773, "symmetry": "Au", "relative_intensity": null, "raman_active": false, "kinetic_energy": "B 100%", "motion": "stretches B–B"}, {"frequency_cm-1": 775, "symmetry": "B1g", "relative_intensity": null, "raman_active": true, "kinetic_energy": "B 100%", "motion": "stretches B–B"}, {"frequency_cm-1": 780, "symmetry": "B3g", "relative_intensity": null, "raman_active": true, "kinetic_energy": "B 95%", "motion": "stretches B–B"}, {"frequency_cm-1": 785, "symmetry": "B2g", "relative_intensity": null, "raman_active": true, "kinetic_energy": "B 97%", "motion": "stretches B–B"}, {"frequency_cm-1": 794, "symmetry": "B3u (∥ a)", "relative_intensity": 9, "raman_active": false, "kinetic_energy": "B 99%", "motion": "stretches B–B"}, {"frequency_cm-1": 831, "symmetry": "B1u (∥ c)", "relative_intensity": 0, "raman_active": false, "kinetic_energy": "B 93%"}, {"frequency_cm-1": 840, "symmetry": "B3u (∥ a)", "relative_intensity": 0, "raman_active": false, "kinetic_energy": "B 100%", "motion": "stretches B–B"}, {"frequency_cm-1": 841, "symmetry": "Au", "relative_intensity": null, "raman_active": false, "kinetic_energy": "B 99%", "motion": "stretches B–B"}, {"frequency_cm-1": 854, "symmetry": "B2u (∥ b)", "relative_intensity": 13, "raman_active": false, "kinetic_energy": "B 98%"}, {"frequency_cm-1": 858, "symmetry": "B1u (∥ c)", "relative_intensity": 10, "raman_active": false, "kinetic_energy": "B 99%"}, {"frequency_cm-1": 865, "symmetry": "Ag", "relative_intensity": null, "raman_active": true, "kinetic_energy": "B 95%", "motion": "stretches B–B"}, {"frequency_cm-1": 870, "symmetry": "B2u (∥ b)", "relative_intensity": 0, "raman_active": false, "kinetic_energy": "B 92%"}, {"frequency_cm-1": 878, "symmetry": "Ag", "relative_intensity": null, "raman_active": true, "kinetic_energy": "B 95%", "motion": "stretches B–B"}, {"frequency_cm-1": 881, "symmetry": "B3g", "relative_intensity": null, "raman_active": true, "kinetic_energy": "B 97%", "motion": "stretches B–B"}, {"frequency_cm-1": 889, "symmetry": "B1g", "relative_intensity": null, "raman_active": true, "kinetic_energy": "B 100%", "motion": "stretches B–B"}, {"frequency_cm-1": 898, "symmetry": "B3g", "relative_intensity": null, "raman_active": true, "kinetic_energy": "B 99%", "motion": "stretches B–B"}, {"frequency_cm-1": 901, "symmetry": "B1u (∥ c)", "relative_intensity": 20, "raman_active": false, "kinetic_energy": "B 98%", "motion": "stretches B–B"}, {"frequency_cm-1": 909, "symmetry": "B3g", "relative_intensity": null, "raman_active": true, "kinetic_energy": "B 95%", "motion": "stretches B–B"}, {"frequency_cm-1": 914, "symmetry": "Ag", "relative_intensity": null, "raman_active": true, "kinetic_energy": "B 99%", "motion": "stretches B–B"}, {"frequency_cm-1": 915, "symmetry": "B2g", "relative_intensity": null, "raman_active": true, "kinetic_energy": "B 94%", "motion": "stretches B–B"}, {"frequency_cm-1": 918, "symmetry": "Au", "relative_intensity": null, "raman_active": false, "kinetic_energy": "B 97%", "motion": "stretches B–B"}, {"frequency_cm-1": 922, "symmetry": "B1g", "relative_intensity": null, "raman_active": true, "kinetic_energy": "B 96%", "motion": "stretches B–B"}, {"frequency_cm-1": 925, "symmetry": "B3u (∥ a)", "relative_intensity": 11, "raman_active": false, "kinetic_energy": "B 98%", "motion": "stretches B–B"}, {"frequency_cm-1": 927, "symmetry": "B2u (∥ b)", "relative_intensity": 4, "raman_active": false, "kinetic_energy": "B 98%", "motion": "stretches B–B"}, {"frequency_cm-1": 934, "symmetry": "B1u (∥ c)", "relative_intensity": 5, "raman_active": false, "kinetic_energy": "B 98%", "motion": "stretches B–B"}, {"frequency_cm-1": 946, "symmetry": "Ag", "relative_intensity": null, "raman_active": true, "kinetic_energy": "B 99%", "motion": "stretches B–B"}, {"frequency_cm-1": 955, "symmetry": "B2u (∥ b)", "relative_intensity": 1, "raman_active": false, "kinetic_energy": "B 99%", "motion": "stretches B–B"}, {"frequency_cm-1": 978, "symmetry": "B2g", "relative_intensity": null, "raman_active": true, "kinetic_energy": "B 100%", "motion": "stretches B–B"}, {"frequency_cm-1": 991, "symmetry": "Au", "relative_intensity": null, "raman_active": false, "kinetic_energy": "B 100%", "motion": "stretches B–B"}]}, "ground_state": {"method": "r²SCAN", "program": "dft", "energy_above_hull_meV_per_atom": 0, "magnetic_order": "none"}, "notes_on_the_results": {"notes": ["The Born charges, as means over directions and each element's atoms, are 1.32 for Li, 0.80 for Si and −0.35 for B. A line's dipole needn't follow from the mean Born charges, since their principal values run from 0.43 to 1.12 for Si and from −0.85 to 0.30 for B."]}, "run_times": {"this_property": ["r²SCAN DFPT Γ-point phonons, permittivity and Born charges with their ground state (32 atoms, 72 k-points, further k-points of its own for the field's response): 59 s on 16 vCPUs (AMD EPYC)."]}}